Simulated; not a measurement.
{"formula": "Sc8Al2Sn", "space_group": "C2/m", "property": "magnetic ground state among collinear orders", "method": {"name": "r²SCAN", "program": "our DFT code", "known_error": "On metals with no moment on V to Ni or in an f shell in our tests, it told rightly whether a magnet has a net moment or is an antiferromagnet in 4 of 7, gave moments to 7 of 18 that have no magnetic order, and made weak magnets' moments several times too large. Its competing phases and elements may have used any of our builds. Put on one zero, their energies agreed within 0.13 meV per atom in nine of ten, but about one magnetic run in fifty ended in another state."}, "notes": ["The moments are spins alone, and a site's is that within a sphere whose radius is about 0.4 of its atom's shortest bond.", "A label such as Sc1 counts that element's sites, in the structure's order.", "The values with spin–orbit coupling rest on a further run, with no atom moved and the spins started along c. All the others leave it out."], "caution": "Some of these results are doubtful; see the notes after them.", "structure": {"cell": {"a": 15.039, "b": 4.796, "c": 7.707, "beta": 118.36}, "sites": [["Sc", "4i", 0.0982, 0, 0.4595], ["Sc", "4i", 0.1842, 0, 0.9439], ["Sc", "4i", 0.3514, 0, 0.7999], ["Sc", "4i", 0.4417, 0, 0.2785], ["Al", "4i", 0.2798, 0, 0.3749], ["Sn", "2a", 0, 0, 0]], "relaxed_in": "r²SCAN", "starting_structure": "a calculated one from the Alexandria database"}, "values": {"magnetic_order": "antiferromagnetic", "kind_of_order_is_decided_in_this_method": false, "net_moment_μB_per_formula_unit": 0.0, "site_moments_μB": {"Sc1": [0.12, -0.12], "Sc2": [0.05, -0.05], "Sc3": [0.04, -0.04], "Sc4": [0.16, -0.16]}, "with_spin_orbit": {"sizes_of_spin_moments_μB": {"Sc": {"from": 0.05, "to": 0.15}}}, "without_it_on_the_same_k_points": {"sizes_of_spin_moments_μB": {"Sc": {"from": 0.05, "to": 0.15}}}, "list_of_orders": [{"order": "the ground state's order (spins opposed in all of the Sc4–Sc4 pairs at 5.35 Å and all at 5.82 Å)", "energy_meV_per_magnetic_atom": -2.4}, {"order": "spins opposed in all of the Sc4–Sc4 pairs at 5.35 Å and none at 5.82 Å", "energy_meV_per_magnetic_atom": -1.1}, {"order": "parallel spins", "energy_meV_per_magnetic_atom": 0}, {"order": "spins opposed in none of the Sc4–Sc4 pairs at 5.35 Å and all at 5.82 Å", "energy_meV_per_magnetic_atom": 0.7}]}, "ground_state": {"method": "r²SCAN", "program": "our DFT code", "energy_above_hull_meV_per_atom": 69}, "repeats": [{"of": "relaxation and ground state", "report": ["VASP relaxed Sc₈Al₂Sn again in r²SCAN, from our DFT code's structure but with its own starting spins, with VASP's own PAW files and energies of the elements. Our DFT code's values are in brackets.", "It has space group C2/m, with a = 15.058 Å (15.039 Å), b = 4.788 Å (4.796 Å), c = 7.699 Å (7.707 Å), β = 118.17° (118.36°), and no atom shifted by more than 0.007 Å within the cell.", "Formation energy: −0.327 eV per atom (−0.329).", "Volume: 22.24 Å³ per atom (22.24).", "Gap: 0.00 eV (0.00).", "Net moment: 0.00 μB per formula unit (0.00).", "Largest site moment: 0.16 μB (0.16).", "Magnetism: undecided, since the lowest states are too close to rank with confidence. One has a net moment of 1.0 μB per formula unit, and the results here are for another, which is antiferromagnetic, with no net moment. Spins are parallel out to 4.92 Å, and opposed in all of the Sc4–Sc4 pairs at 5.34 Å and in none at 5.66 Å. The spins form (001) layers 1.5 to 3.8 Å apart, three up and three down. The moments within atomic spheres, whose radii are about 0.4 of each atom's shortest bond and so grow with it, are Sc1 ±0.12, Sc2 ±0.05, Sc3 ±0.05, Sc4 ±0.16 μB. DFT often gives a metal weak moments that the real one lacks, so these may not be real.", "This is the lowest state found from 13 collinear starts. On the structure relaxed from parallel spins, rougher runs with fewer k-points give the states these energies in meV per magnetic atom, by the share of Sc4–Sc4 pairs that are opposed: this order (all at 5.34 Å and all at 5.84 Å), −2.4; all at 5.34 Å and none at 5.84 Å, −1.1; parallel, 0; none at 5.34 Å and all at 5.84 Å, +0.7. With the full k-points, and relaxed only where that promised a gain, this state lies 2.9 meV per magnetic atom below parallel spins. Relaxing this order promised next to no gain, so its structure is the one to which the parallel start relaxed. The list leaves out the state without moments, which lies at +10.1. The atoms that count as magnetic here are half of the Sc."], "run_times": {"this_calculation": ["VASP, r²SCAN single point, 2 runs (11 atoms, light settings): 6.3 min (24 k-points, spin-polarised) and 6.4 min (135 k-points) on 4 vCPUs.", "VASP, r²SCAN single point, 20 runs (spin-polarised): from 4.9 min (11 atoms, 135 k-points, light settings) to 2.1 h (22 atoms, 96 k-points, light settings) on 16 vCPUs, summing to 10 h.", "The learned potential PET-OMat, finite-difference Hessian to precondition DFT's relaxation (11 atoms): 9 s on 4 vCPUs (AMD EPYC).", "VASP, r²SCAN relaxation (11 atoms, 96 k-points, spin-polarised, 3 steps): 17 min on 16 vCPUs (AMD EPYC).", "VASP, r²SCAN single point with band energies (22 atoms, 120 k-points, bands at 95 k-points, spin-polarised): 69 min on 32 vCPUs (AMD EPYC).", "Together these used 207 vCPU-hours."]}}], "notes_on_the_results": {"notes": ["By their coarse meshes of k-points, the list's energies can be several meV off.", "The magnetic order is undecided, since the lowest states are too close to rank with confidence. One of them has a net moment of 1.0 μB per formula unit, and the values are for another. Spins are parallel out to 4.93 Å, and opposed in all of the Sc4–Sc4 pairs at 5.35 Å and in none at 5.66 Å. The spins form (001) layers 1.5 to 3.8 Å apart, three up and three down. DFT often gives a metal weak moments that the real one lacks, so this one's may not be real.", "This is the lowest state found from 18 collinear starts. The list's distances and energies, per magnetic atom, are from rougher runs with fewer k-points, on the structure relaxed from parallel spins. With the full k-points, and relaxed only where that promised a gain, this state lies 2.5 meV per magnetic atom below parallel spins. Relaxing this order promised next to no gain, so its structure is the one to which the parallel start relaxed. The list leaves out the state without moments, which lies at +9.7. The atoms that count as magnetic here are half of the Sc."]}}